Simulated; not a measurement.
{"formula": "GaAlN2", "space_group": "Pmc2_1", "property": "spontaneous polarisation and its reversal", "method": {"name": "r²SCAN, by the Berry phase along a path from a relaxed non-polar structure, at 0 K", "program": "Our DFT code, with our own scripts for that structure, the path, the branch and the barrier", "known_error": "In our tests on 22 ferroelectric phases, the polarisation at 0 K was typically 28% from the one measured at finite temperature and usually too high, by half or more in all five with barriers under 5 meV per atom. At worst it was 6.6 times the measured one in SrBi₂Ta₂O₉ and 3.5 times in Sn₂P₂S₆, or 1.9 and 2.3 times other published values, which we took up only after seeing those misses. No measurement tests the barrier or the field."}, "notes": ["The polarisation is the change from the reference, a non-polar structure halfway to the reversed crystal, on the one branch that the Berry phase follows over 7 points of a path from there to the crystal, which are interpolated and not relaxed. It is the charge that this route carries, and one that moves other atoms, or turns whole molecules, can give another size or the opposite sign.", "A reference has to be non-polar with this model's order of the atoms, which can rule out the usual route, so the disordered alloy's barrier may be far lower. Two orders of one nitride alloy gave us 169 and 404 meV per atom.", "The reference was relaxed with its symmetry held, and is given with its own axes, origin and order of sites.", "The shifts of the crystal's sites run from the reference to the crystal, and are measured from the mean of the N atoms.", "The reference is the top of the path. Another route could be easier.", "The ideal field comes from the path's steepest slope of the energy against the polarisation, with the whole crystal turning over at once. Real crystals switch at far lower fields, by moving the walls between domains, if they don't break down first.", "Of three far references that were found, DFT was given only the one that a learned potential, PET-OMat, chose after relaxing each itself. No value here is the potential's.", "The remaining notes are on the crystal's structure and ground state.", "The gap in r²SCAN is typically 20 to 30% too narrow, by our tests."], "caution": "Some of these results are doubtful; see the notes after them.", "values": {"spontaneous_polarisation_μC_per_cm2": 135, "switching_barrier_upper_bound_meV_per_atom": 209, "polar_well_depth_upper_bound_meV_per_atom": 209, "ideal_switching_field_upper_bound_MV_per_cm": 42.3, "its_components_along_the_axes_μC_per_cm2": {"c": 135}, "quanta_between_branches_μC_per_cm2": {"c": 93.7}, "shifts_along_the_polarisation_Å": {"Ga": 0.62, "Al": 0.62, "N1": 0.04, "N2": -0.04}, "reference_band_gap_eV": 2.69, "reference_energy_above_the_crystal_meV_per_atom": 209, "reference_structure": {"space_group": "Pmma", "cell": {"a": 4.423, "b": 3.299, "c": 5.717}, "sites": [["Ga", "2e", 0.25, 0, 0.1662], ["Al", "2f", 0.25, 0.5, 0.6667], ["N", "2e", 0.25, 0, 0.8274], ["N", "2f", 0.25, 0.5, 0.339]]}}, "structure": {"cell": {"a": 3.145, "b": 5.438, "c": 5.093}, "sites": [["Ga", "2a", 0, 0.1683, 0], ["Al", "2b", 0.5, 0.3342, 0.4995], ["N", "2a", 0, 0.1734, 0.385], ["N", "2b", 0.5, 0.3404, 0.8712]], "relaxed_in": "r²SCAN", "starting_structure": "an ordered model of a disordered alloy, made by putting other elements into a structure from the Materials Project or the Crystallography Open Database and relaxing it with the learned potential PET-OMat"}, "ground_state": {"method": "r²SCAN", "program": "our DFT code", "energy_above_hull_meV_per_atom": 3, "magnetic_order": "none"}, "repeats": [{"of": "a switching path", "report": ["Spontaneous polarisation, by VASP with r²SCAN, on the crystal relaxed again in that code: 135 μC/cm², along +c. A non-polar structure, halfway to the reversed crystal, was relaxed with its symmetry held, and the Berry phase was followed over 7 points on a path from it to the crystal. The value is the charge that this route carries, and one that moves other atoms, or turns whole molecules, can give another size or the opposite sign.", "The reference, printed below with its own axes, origin and order of sites, has space group Pmma and 10.44 Å³ per atom, and lies 211 meV per atom above the crystal (845 per formula unit), so the polar well is at most that deep.", "{\"group\": \"Pmma\", \"cell\": {\"a\": 4.422, \"b\": 3.3, \"c\": 5.722}, \"sites\": [[\"Ga\", \"2e\", 0.25, 0, 0.166], [\"Al\", \"2f\", 0.25, 0.5, 0.6665], [\"N\", \"2e\", 0.25, 0, 0.8269], [\"N\", \"2f\", 0.25, 0.5, 0.3394]]}", "From the reference to the crystal, the crystal's sites move along the polarisation by Ga +0.62, Al +0.62, N1 +0.04 and N2 −0.04 Å, measured from the mean of the N atoms.", "Barrier to reversal: 211 meV per atom, since the reference is the top of the path. Another route could be easier.", "Ideal switching field: 42.8 MV/cm, from the path's steepest slope of the energy against the polarisation, with the whole crystal turning over at once. Real crystals switch at far lower fields, by moving the walls between domains, if they don't break down first.", "It has a gap at every point that was calculated on the path, and the reference's gap in r²SCAN is 2.68 eV.", "Only the references that set the first code's values were calculated."], "run_times": {"this_calculation": ["The learned potential PET-OMat, finite-difference Hessian to precondition DFT's relaxation, 3 runs (8 atoms): 9 to 10 s each on 4 vCPUs (Intel Xeon), summing to 28 s."]}}], "notes_on_the_results": {"notes": ["The path has a gap at every point that was calculated.", "Another reference, in space group P4/mmm, lies 356 meV per atom above the crystal. Its unrelaxed path's barrier is 462 meV per atom. It gives the same polarisation.", "The search went on to far references, which take a large shear, or a shift of over 1.2 Å for some atom or 0.56 Å as a root mean square. Their paths' values are printed only for comparison, since a real crystal may well not switch by so long a route.", "A far one, in space group C2/m, lies 348 meV per atom above the crystal. Its unrelaxed path's barrier is 770 meV per atom, and it carries 146 μC/cm²."]}, "run_times": {"this_property": ["Our DFT code, r²SCAN relaxation, 6 runs (8 atoms): from 4 s (120 k-points, 2 steps) to 12 s (108 k-points, 11 steps) on 4 vCPUs (AMD EPYC), summing to 46 s.", "Our DFT code, r²SCAN single point, 4 runs: from 5 s (8 atoms, 450 k-points) to 10 s (8 atoms, 600 k-points) on 4 vCPUs (AMD EPYC), summing to 26 s.", "Our DFT code, r²SCAN single point with band energies, 9 runs: from 2 s (8 atoms, 120 k-points, bands at 4 k-points) to 8 s (8 atoms, 128 k-points, bands at 38 k-points) on 4 vCPUs (AMD EPYC), summing to 45 s.", "Our DFT code, r²SCAN single point with Berry-phase polarisation, 24 runs (8 atoms): from 6 s (240 k-points) to 39 s (405 k-points) on 4 vCPUs (AMD EPYC), summing to 8.8 min.", "The learned potential PET-OMat, screening of polarisation-switching paths (8 atoms, 3 paths): 19 s on 4 vCPUs (Intel Xeon).", "Together these used 44 vCPU-minutes."]}}